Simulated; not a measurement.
{"formula": "Fe4TeSe3", "space_group": "Amm2", "property": "orbital make-up of the electronic states", "method": {"name": "r²SCAN+rVV10, with Löwdin's projections of the states", "program": "our DFT code", "known_error": "In our tests on 61 crystals, our DFT code and VASP agreed within 0.05 eV on a centre and 1 point on a share nine times in ten, but another choice of orbitals often changes a share by 10 to 60% of itself, and typically moves a centre by 0.1 eV, or by 0.3 for an early metal's d and 0.7 for a metal's p."}, "notes": ["Our DFT code projects the states on free atoms' orbitals, made orthogonal by Löwdin's method, and our own script averages over energy, so counts and shares are approximate.", "A shell's centre is the mean energy of the middle 80% of its filled states, over all its element's atoms, and its marks are the means around their 10% and 90% points. Its count includes its share of the bonds, so a formally empty shell has one too.", "Energies are from the valence-band top, and states are counted down to −12 eV, or −17 for Te 5s, Te 5p and Se 4p. A shell may have gaps between its marks, so its centre is a mean and needn't be a level. Weight in a distant band can pull a mark far out, and the centre too.", "The shares of the highest filled and the lowest empty state are means over any states that are degenerate with them. Those within 0.3 eV can differ, since a flatter band nearby can outweigh that state.", "The rest of the states lies in shells that aren't named, such as most elements' outer s, or in no orbital, as between the atoms. Most metals' empty p shells aren't projected on, so their neighbours' counts and shares take in part of that weight.", "These states are calculated without spin–orbit coupling, which would split Se 4p and Te 5p.", "The remaining notes are on the crystal's structure and ground state.", "In square sheets of Fe in tetrahedra, r²SCAN gives moments that are too large, and often a gap. Real crystals with such sheets are mostly metals, with smaller moments or, as in FeSe and LiFeAs, no magnetic order.", "r²SCAN+rVV10 can choose the wrong magnetic order, or give one to a crystal that really has none."], "caution": "The crystal's structure or ground state is in some doubt; see the notes after the results.", "values": {"filled_shells": {"Fe 3d": {"electrons_per_atom": 6.6, "centre_eV": -3.13, "lower_mark_eV": -5.0, "upper_mark_eV": -0.8}, "Te 5s": {"electrons_per_atom": 1.9, "centre_eV": -11.73, "lower_mark_eV": -12.1, "upper_mark_eV": -7.5}, "Te 5p": {"electrons_per_atom": 4.5, "centre_eV": -3.26, "lower_mark_eV": -5.5, "upper_mark_eV": -1.2}, "Se 4p": {"electrons_per_atom": 4.7, "centre_eV": -3.86, "lower_mark_eV": -5.7, "upper_mark_eV": -1.4}}, "shares_within_0.3_eV_of_the_valence_band_top_percent": {"Fe 3d": 80, "Se 4p": 6, "Te 5p": 3, "the rest": 11}, "shares_within_0.3_eV_of_the_conduction_band_bottom_percent": {"Fe 3d": 82, "Se 4p": 6, "Te 5p": 3, "the rest": 9}, "shares_of_the_highest_filled_state_percent": {"Fe 3d": 68, "Se 4p": 15, "Te 5p": 6, "the rest": 11}, "shares_of_the_lowest_empty_state_percent": {"Fe 3d": 86, "Se 4p": 5, "Te 5p": 3, "the rest": 7}}, "structure": {"cell": {"a": 3.939, "b": 7.865, "c": 11.464}, "sites": [["Fe", "2a", 0, 0, -0.0022], ["Fe", "2a", 0, 0, 0.5], ["Fe", "4e", 0.5, 0.2519, 0.4993], ["Te", "2b", 0.5, 0, 0.3523], ["Se", "2b", 0.5, 0, 0.8735], ["Se", "4d", 0, 0.2496, 0.6232]], "relaxed_in": "r²SCAN+rVV10", "starting_structure": "a calculated one from the Materials Project"}, "ground_state": {"method": "r²SCAN+rVV10", "program": "our DFT code", "energy_above_hull_meV_per_atom": 3, "magnetic_order": "antiferromagnetic"}, "notes_on_the_results": {"notes": ["The remaining notes are on the crystal's structure and ground state.", "In its magnetic order, a distortion strains the crystal by up to 2.8% and shifts atoms by up to 0.02 Å, which is averaged out in the structure that is given."]}, "run_times": {"this_property": ["Our DFT code, r²SCAN+rVV10 single point with density of states (16 atoms, 100 k-points, 567-point k-mesh for the density of states, spin-polarised): 2.2 min on 16 vCPUs (AMD EPYC)."]}}